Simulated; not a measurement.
{"formula": "Zr5Cr", "space_group": "C2/m", "property": "electric field gradients and quadrupole couplings", "method": {"name": "r²SCAN", "program": "dft", "known_error": "In our tests on 74 crystals, none a known magnet or with a U, 83 quadrupole couplings lay typically 10% from the measured ones, but small ones can be far off, and in four salts with nearly degenerate d orbitals Fe's Mössbauer splittings were mostly 1.6 to 3 times too large."}, "notes": ["The gradients are for atoms at rest. Vzz is the tensor's principal value of largest size. A coupling is the size of eQVzz/h, for the isotope's tabulated quadrupole moment Q (Stone, IAEA, INDC(NDS)-0833, 2021). A site's number counts its element's sites in the structure's order.", "The gradients are those of the magnetic state, whose order, uneven filling of the orbitals or slight distortion can give a site a gradient or an asymmetry that the structure's symmetry forbids. Where it makes a site's atoms differ, the largest is given. An NQR line leaves out the hyperfine field of that order, which would split it.", "The remaining notes are on the crystal's structure and ground state.", "r²SCAN puts the magnetic metals Cr, Fe and Co too low in energy beside many of their compounds, so one that has been made can seem unstable, most of all where that element is among its competing phases.", "r²SCAN can give a metal moments that are too large, or that the real one lacks, and can choose the wrong order."], "caution": "Some of these results are doubtful; see the notes after them.", "structure": {"cell": {"a": 11.139, "b": 3.384, "c": 7.483, "beta": 110.18}, "sites": [["Zr", "2a", 0, 0, 0], ["Zr", "4i", 0.3295, 0, 0.18], ["Zr", "4i", 0.3454, 0, 0.6515], ["Cr", "2c", 0, 0, 0.5]], "relaxed_in": "r²SCAN", "starting_structure": "a calculated one from the Alexandria database"}, "values": {"sites": {"Zr1": {"Vzz_1e21_V_per_m2": 2.58, "asymmetry": 0.89, "isotope": "91Zr", "quadrupole_coupling_size_MHz": 11.0, "highest_NQR_line_MHz": 2.96}, "Zr2": {"Vzz_1e21_V_per_m2": 0.54, "asymmetry": 0.71, "isotope": "91Zr", "quadrupole_coupling_size_MHz": 2.31, "highest_NQR_line_MHz": 0.641}, "Zr3": {"Vzz_1e21_V_per_m2": 2.88, "asymmetry": 0.72, "isotope": "91Zr", "quadrupole_coupling_size_MHz": 12.3, "highest_NQR_line_MHz": 3.4}, "Cr": {"Vzz_1e21_V_per_m2": 0.68, "asymmetry": 0.58, "Vzz_axis": "at 33° to its shortest bond (to Zr)", "isotope": "53Cr", "quadrupole_coupling_size_MHz": 2.48, "highest_NQR_line_MHz": 1.31}}}, "ground_state": {"method": "r²SCAN", "program": "dft", "energy_above_hull_meV_per_atom": 116, "magnetic_order": "antiferromagnetic"}, "notes_on_the_results": {"notes": ["By Löwdin's projections, Cr's d orbitals hold 4.89 electrons, and dxy + dx²−y² − (dxz + dyz)/2 − dz² is −0.01, with z along the axis of Vzz. These counts move charge from anions to cations, so they compare only between sites with like neighbours, and to about 0.03 electron. A positive imbalance makes Vzz more positive, but uneven p orbitals, which aren't counted, often outweigh it.", "At Zr1, Zr2 and Zr3, a coarser mesh of k-points may change the gradient by up to a quarter, or by 0.04 × 10²¹ V/m² where it is small.", "Where the asymmetry is near 1, Vzz's sign and axis say little.", "The remaining notes are on the crystal's structure and ground state.", "The crystal's relaxation began in space group Cm with 6 atoms in the primitive cell, and ended within 0.03 Å of the higher symmetry of space group C2/m.", "In its magnetic order, a distortion strains the crystal by up to 0.3%, which is averaged out in the structure that is given."]}, "run_times": {"this_property": ["r²SCAN single point with electric field gradients, 2 runs (12 atoms, spin-polarised): 2.0 min (384 k-points) and 3.4 min (770 k-points) on 16 vCPUs (Intel Xeon).", "r²SCAN single point (12 atoms, 384 k-points, spin-polarised): 1.9 min on 16 vCPUs (Intel Xeon).", "Together these used 1.9 vCPU-hours."]}}